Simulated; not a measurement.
{"formula": "YZn4Si2", "space_group": "Cmmm", "property": "Bader charges", "method": {"name": "r²SCAN, with Bader's analysis of the density", "program": "our DFT code", "known_error": "In our tests on over 100 crystals, our DFT code's and VASP's mean charges of an element differed by 0.01 e in the median, and by about 0.3 e at most, in perchlorates, where our DFT code's match a calculation with all the electrons."}, "notes": ["A Bader charge is not an oxidation state: in a salt it's usually smaller, and in an alloy it also counts how the atoms share the space.", "Our own script averages the atoms' charges, and gives any maximum of the density on a bond between two like atoms of a non-metal or metalloid to those atoms.", "Electrons between the atoms, as in an electride, count as an atom's unless the density has a maximum there."], "structure": {"cell": {"a": 3.975, "b": 14.554, "c": 3.971}, "sites": [["Y", "2a", 0, 0, 0], ["Zn", "4i", 0, 0.3111, 0], ["Zn", "4j", 0, 0.1838, 0.5], ["Si", "4j", 0, 0.4193, 0.5]], "relaxed_in": "r²SCAN", "starting_structure": "a calculated one from the Alexandria database"}, "values": {"mean_charges_e": {"Y": 1.64, "Zn": 0.03, "Si": -0.88}, "mean_basin_volumes_Å3": {"Y": 15.8, "Zn": 14.7, "Si": 20.2}}, "ground_state": {"method": "r²SCAN", "program": "our DFT code", "energy_above_hull_meV_per_atom": 91, "magnetic_order": "none"}, "run_times": {"this_property": ["Our DFT code, r²SCAN single point with Bader charges (7 atoms, 800 k-points): 25 s on 4 vCPUs (AMD EPYC)."]}}